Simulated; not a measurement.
{"formula": "BaSrY4Cu2O10", "space_group": "Pmc2_1", "property": "Bader charges", "method": {"name": "r²SCAN+U (U = 3 eV on Cu), with Bader's analysis of the density", "program": "our DFT code", "known_error": "In our tests on over 100 crystals, our DFT code's and VASP's mean charges of an element differed by 0.01 e in the median, and by about 0.3 e at most, in perchlorates, where our DFT code's match a calculation with all the electrons."}, "notes": ["Sites are numbered by element in the order of the structure's list, and are given only where an element's atoms differ by 0.05 e or more.", "A Bader charge is not an oxidation state: in a salt it's usually smaller, and in an alloy it also counts how the atoms share the space.", "Our own script averages the atoms' charges, and gives any maximum of the density on a bond between two like atoms of a non-metal or metalloid to those atoms.", "The remaining notes are on the crystal's structure and ground state.", "In our tests on ten oxides and oxychlorides of divalent Cu, the gap in r²SCAN with a U missed measured ones by 0.4 eV on average, and was from 1.0 too narrow to 0.4 too wide.", "r²SCAN+U can choose the wrong magnetic order, or give one to a crystal that really has none."], "structure": {"cell": {"a": 5.636, "b": 7.129, "c": 12.082}, "sites": [["Ba", "2a", 0, 0.182, 0], ["Sr", "2b", 0.5, 0.3305, 0.1851], ["Y", "2a", 0, 0.3551, 0.668], ["Y", "2a", 0, 0.3644, 0.3815], ["Y", "2b", 0.5, 0.1336, 0.8059], ["Y", "2b", 0.5, 0.1455, 0.5207], ["Cu", "2a", 0, 0.0356, 0.2538], ["Cu", "2b", 0.5, 0.4664, 0.9327], ["O", "2a", 0, 0.3282, 0.1929], ["O", "2b", 0.5, 0.1735, 0.9986], ["O", "4c", 0.2427, 0.0866, 0.6618], ["O", "4c", 0.2474, 0.1062, 0.366], ["O", "4c", 0.2578, 0.3998, 0.8187], ["O", "4c", 0.258, 0.4172, 0.5276]], "relaxed_in": "r²SCAN+U (U = 3 eV on Cu)", "starting_structure": "a calculated one from the Materials Project"}, "values": {"mean_charges_e": {"Ba": 1.53, "Sr": 1.62, "Y": 2.19, "Cu": 1.07, "O": -1.4}, "charges_of_unlike_sites_e": {"O1": -1.44, "O2": -1.45, "O3": -1.38, "O4": -1.4, "O5": -1.4, "O6": -1.39}, "mean_basin_volumes_Å3": {"Ba": 22.6, "Sr": 17.7, "Y": 11.9, "Cu": 9.8, "O": 13.5}}, "ground_state": {"method": "r²SCAN+U", "program": "our DFT code", "energy_above_hull_meV_per_atom": 18, "magnetic_order": "antiferromagnetic"}, "run_times": {"this_property": ["Our DFT code, r²SCAN+U single point with Bader charges (72 atoms, 48 k-points, spin-polarised): 7.8 min on 16 vCPUs (AMD EPYC)."]}}